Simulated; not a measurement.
{"fragment": "CH3OH", "formula": "CH4O", "covered_by": "dmpd*, 2 in the cell, or 1.2 a nm²", "abbreviations": {"dmpd": "2,4-dimethylpentadienyl, C7H11"}, "face": "Ru(10-15)", "about": "Part of a network of reactions for the thermal atomic layer deposition of Ru on itself. The slab was cut from the crystal at rev-vdW-DF2's lattice (a = 2.711, c = 4.276 Å), and is 7.2 Å thick, with its lowest 50% of atoms held. It has narrow (0001) terraces, between steps of both close-packed sorts. In rev-vdW-DF2's tests of this slab with Cl, CO and an adatom, a finer k-mesh than the energies' moved an energy of adsorption by up to 0.01 eV (0.6%), a wider cell (where the site was the same) by 0.01 eV (0.6%), and more held layers by 0.13 eV (7.0%), where the percentages are of those energies' mean size.", "method": "Plane-wave PAW DFT in our DFT code. rev-vdW-DF2 made the structures and vibrations, from starts that learned potentials proposed, and r²SCAN+rVV10, optB88-vdW and RPBE are single points on those structures. optB88-vdW is close kin to rev-vdW-DF2, so their agreement shows little. RPBE has no dispersion, so it binds large fragments too weakly, to the slab and to each other. A star marks what is adsorbed. Energies are electronic, with no zero-point energy unless they say so. PET-MAD ran with D3 dispersion. The slab is Ru100, with its lowest 50 atoms held, in a cell of 1.69 nm² by 25 Å, with a dipole correction. Its k-mesh is 2×2 shifted for structures and 2×2 shifted for energies, which are extrapolated from a Gaussian smearing of 0.2 eV. Each energy had a search for lower electronic states. rev-vdW-DF2's also tested for a magnet, and the other methods have spin only where it found one. In a bond or a structure the slab's atoms are marked (s) and the layer's (l), and z is from the slab's highest atom under the layer alone. Atoms count as bonded within 1.22 times the sum of their covalent radii plus 0.1 Å, and hollows of different stacking aren't told apart. Wavenumbers are with the slab held still, so by the reduced mass the stretch of a bond to one of its atoms is too low, by up to about half where that atom is much the lighter. The layer is held still too, so the stretch of a heavy atom's bond to one of its light atoms can be several times too low. The layer's copies are spectators, and whatever the equation names is added to them. Every structure has that same count, which stay whole on the slab but are arranged anew, and its energy is taken against the layer alone, as its own search arranged it, which needn't be the lowest way. What is added can squeeze the spectators into the rest of a small cell, which can cost more than on a wide face at this coverage. Only a metal atom that is added, bare or in a complex, may bond to spectators, and not if one of its ligands is their like. Any other bond to one counts as another species, and so as another step. Whether such a layer would form, or last at a process's temperature, isn't tested here.", "the_layer_alone_in_rev-vdW-DF2": {"copies_by_their_bonds": {"C to 1 Ru (×3); C to 2 Ru (×2)": 1, "C to 1 Ru (×2); C to 2 Ru (×3)": 1}}, "known_errors": ["Against 9 binding energies of H, O and small molecules on Ru, Rh and Ir, derived from measurements, the mean absolute error was 0.33 eV (29% of the mean size) in rev-vdW-DF2, 0.49 (43%) in r²SCAN+rVV10, 0.33 (29%) in optB88-vdW and 0.29 (25%) in RPBE. In rev-vdW-DF2, all of them were too strong. RPBE's error is mostly that of NH₃ and two alkanes, which it binds too weakly or not at all. In rev-vdW-DF2, 7 differences between them of over 0.2 eV (0.61 on average) were 25% off, and 100% had the right sign. So rev-vdW-DF2 missed our pass mark (0.2 eV and 25%, with differences under 50% off and 85% right in sign). Trends between faces are barely tested. No measured case had a halogen, a precursor or a large ligand, or was on Mo or a compound.", "That check is of clean faces. Among spectators only two values were checked, water's binding among O on Ru and CO's barrier to burning among O on Rh (with 0.44 of a layer, against the measured 0.5), and the mean absolute error was 0.18 eV (20% of the mean size) in rev-vdW-DF2, 0.33 (37%) in r²SCAN+rVV10, 0.18 (21%) in optB88-vdW and 0.27 (30%) in RPBE. These are too few for a pass.", "A lower arrangement may exist. A fragment that is no step's reactant has seldom had such a start.", "Of 161 random states and tops on covered faces, a search twice as long from another seed found one lower by over 0.1 eV for 29 (18%), by 1.12 eV at most, and only a higher one for 25. It found one for 1 of the 2 that had none.", "In 14 random cases with no spin in the narrower cells, VASP's r²SCAN+rVV10 gave the saddles' heights over their two ends within 0.008 eV of this program's on average (1.0% of their mean size), and 0.04 eV at worst."], "search": "The learned potential PET-MAD relaxed 66 starts, and then 32 changes to the lowest. Another learned potential relaxed the lowest again. DFT relaxed 4 of the proposed structures.", "reaction": "CH3OH(g) → CH3OH*", "its_energy_eV": {"covered": {"rev-vdW-DF2": -0.95, "r²SCAN+rVV10": -1.11, "optB88-vdW": -0.99, "RPBE": -0.32, "range": "0.79 eV, 94% of their mean size (0.16 eV without RPBE)", "signs": "agree"}, "clean": {"rev-vdW-DF2": -1.02, "r²SCAN+rVV10": -1.19, "optB88-vdW": -1.04, "RPBE": -0.41}}, "rise_from_the_clean_face_eV": {"rev-vdW-DF2": 0.07, "r²SCAN+rVV10": 0.08, "optB88-vdW": 0.05, "RPBE": 0.08, "range": "0.03 eV, of values near zero (0.03 eV without RPBE)", "signs": "agree"}, "in_rev-vdW-DF2": {"bonded": "O to 1 Ru", "bonded_on_the_clean_face": "O to 1 Ru", "bonds_to_the_slab_Å": {"O5–Ru(s)": [2.24]}, "own_bonds_Å": {"C1–H2": 1.1, "C1–H3": 1.1, "C1–H4": 1.1, "C1–O5": 1.45, "O5–H6": 1.0}, "bader_charge_e": -0.02, "bader_charges_e": {"C1": 0.44, "H2": 0.03, "H3": 0.02, "H4": 0.02, "O5": -1.07, "H6": 0.54}, "work_function_eV": {"the_layer_alone": 4.01, "with_it": 3.83}, "wavenumbers_cm-1": "63 69 132 160 175 258 589 951 1055 1126 1304 1403 1428 1438 2914 2993 3044 3211", "to_the_nearest_spectators_Å": ["H4–H(l) 2.56", "H2–H(l) 3.41"], "structure_Å": "C1 0.00 0.00 2.38; H2 -0.78 0.47 1.75; H3 -0.46 -0.70 3.09; H4 0.57 0.76 2.92; O5 0.95 -0.72 1.55; H6 0.46 -1.39 1.02; Ru(s) 2.02 0.25 -0.16; H(l) 0.35 3.15 2.02; H(l) -3.88 1.75 2.36"}, "notes": ["Some of the clean face's values are from a cell of another width."], "run_times": ["a search for a fragment's layers with the learned potential PET-MAD (190 atoms): 2,740 s on 16 vCPUs (AMD EPYC).", "anneals by molecular dynamics, and relaxations with a learned potential, and not DFT (136 atoms): 121 s on one shared H100.", "relaxations with a learned potential, and not DFT, 2 runs (136 to 142 atoms): 1 to 2 s each on one shared H100.", "rev-vdW-DF2 relaxation of a slab in our DFT code, 8 runs (136 to 142 atoms): 371 to 995 s each on 16 vCPUs (AMD EPYC, Intel Xeon).", "rev-vdW-DF2 single point on a slab in our DFT code, with a search for lower electronic states, 3 runs (136 to 142 atoms): 202 to 1,482 s each on 16 vCPUs (AMD EPYC, Intel Xeon).", "a search for a fragment's poses with the learned potential PET-MAD (106 atoms): 294 s on 16 vCPUs (Intel Xeon).", "a search for a fragment's poses among spectators with the learned potential PET-MAD (142 atoms): 829 s on 16 vCPUs (Intel Xeon).", "r²SCAN+rVV10 single point on a slab in our DFT code, with a search for lower electronic states, 2 runs (136 to 142 atoms): 314 to 408 s each on 16 vCPUs (AMD EPYC).", "optB88-vdW single point on a slab in our DFT code, with a search for lower electronic states, 2 runs (136 to 142 atoms): 75 to 79 s each on 16 vCPUs (AMD EPYC).", "RPBE single point on a slab in our DFT code, with a search for lower electronic states, 2 runs (136 to 142 atoms): 65 to 82 s each on 16 vCPUs (AMD EPYC).", "rev-vdW-DF2 force constants of an adsorbate by finite differences in our DFT code (142 atoms): 1,865 s on 16 vCPUs (Intel Xeon)."]}